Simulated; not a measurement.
{"formula": "WTe2", "space_group": "P-6m2", "property": "one free layer's structure and bands, and the energy to peel it off the crystal", "method": {"name": "r²SCAN+rVV10, with HSE06 for the gap that is marked so", "program": "dft", "known_error": "In our tests its exfoliation energies lay within the wide scatter of measurements for three crystals and 35% under the one measurement for a fourth, the gaps of 11 monolayers were on average a fifth narrower than tunnelling spectra give on a substrate (which itself narrows them), and the ionisation energies of three dichalcogenides were within 0.15 eV of the usual values on a substrate, so that with the narrow gaps their affinities came out 0.4 to 0.6 eV too large, while wide-gap BN's ionisation energy was 1.5 eV too small. Those tests were all without HSE06."}, "notes": ["The layer's other figures leave out spin–orbit coupling.", "The shortest contact between the crystal's layers is Te–Te.", "The layer was relaxed with about 14 Å of vacuum between its images, keeping its symmetry, and wasn't tested for distortions or unstable vibrations. Its cell is converged to about 0.3% by its stress, with any steps made between relaxations in fixed cells.", "The space group and the ground state are the bulk crystal's, as are the sizes of the errors in the later notes, though their warnings about the method hold for the layer too.", "The remaining notes are on the crystal's structure and ground state.", "Without spin–orbit coupling, a narrow gap in r²SCAN+rVV10 of a compound of Sb, Te, Hg or Tl can be too wide as well as too narrow.", "With spin–orbit coupling a gap in r²SCAN+rVV10 is usually too narrow, so it needn't be nearer the real one than the gap without."], "caution": "Some of these results are doubtful; see the notes after them.", "values": {"exfoliation_energy_meV_per_Å2": 13.9, "exfoliation_energy_meV_per_atom": 50, "exfoliation_energy_from_a_better_stacking_meV_per_Å2": 22.0, "layer_band_gap_eV": 1.19, "layer_gap_is_direct": true, "layer_valence_top_at": "K", "layer_conduction_bottom_at": "K", "layer_band_gap_hse06_eV": 1.49, "layer_band_gap_with_spin_orbit_eV": 0.86, "layer_ionisation_energy_eV": 4.88, "layer_electron_affinity_eV": 3.69, "layer_magnetic_order": "none", "layer_thickness_between_outermost_nuclei_Å": 3.6, "layer_strain_when_freed_percent": 0.0, "layer_spacing_in_the_crystal_Å": 7.84, "shortest_contact_between_layers_Å": 4.24}, "structure": {"free_layer": {"layer_group_in_its_standard_setting": "p-6m2", "cell": {"a": 3.535, "b": 3.535, "gamma": 120.0}, "columns": ["element", "x", "y", "height_Å"], "atoms": [["W", 0.0, 0.0, 0.0], ["Te", 0.6667, 0.3333, -1.799], ["Te", 0.6667, 0.3333, 1.799]], "relaxed_in": "r²SCAN+rVV10"}, "bulk_crystal": {"cell": {"a": 3.535, "c": 7.843}, "sites": [["W", "1a", 0, 0, 0], ["Te", "2h", "1/3", "2/3", 0.2296]], "relaxed_in": "r²SCAN+rVV10", "starting_structure": "a calculated one from the Alexandria database"}}, "ground_state": {"method": "r²SCAN+rVV10", "program": "dft", "energy_above_hull_meV_per_atom": 65, "magnetic_order": "none"}, "notes_on_the_results": {"notes": ["By an estimate from runs of rigid layers, the crystal would gain 8.1 meV/Å² by sliding its layers to another stacking.", "Where the edges lie is less sure than the gap, since other valleys may come close.", "In HSE06, by the DFT code, at the same positions and without spin–orbit coupling, the layer's gap is 1.49 eV, direct or nearly so. The crystal's gap in HSE06 is 1.45 eV.", "In the DFT code's r²SCAN+rVV10, the layer's gap is 0.86 eV with spin–orbit coupling and 1.19 eV without.", "The remaining notes are on the crystal's structure and ground state.", "The crystal lies 65 meV per atom above another structure of this formula, one from the Materials Project in space group Pmn2_1."]}, "run_times": {"this_property": ["r²SCAN+rVV10 single point, 19 runs (3 atoms): from 5 s to 10 s (both of those: 196 k-points) on 4 vCPUs (AMD EPYC), summing to 2.3 min.", "r²SCAN+rVV10 relaxation in a fixed cell, 2 runs (3 atoms, 49 k-points, cell with vacuum, 4 steps): 8 s each on 4 vCPUs (AMD EPYC).", "r²SCAN+rVV10 single point with band energies, 4 runs (3 atoms, 49 k-points, cell with vacuum): from 6 s (bands at 12 k-points) to 9 s (bands at 53 k-points) on 4 vCPUs (AMD EPYC), summing to 30 s.", "HSE06 single point with band energies, 2 runs (3 atoms, bands at 3 k-points): 16 s (256 k-points) and 17 s (128 k-points, cell with vacuum) on 16 vCPUs (AMD EPYC).", "r²SCAN+rVV10+SOC single point with band energies (3 atoms, 72 k-points, bands at 11 k-points, cell with vacuum): 12 s on 4 vCPUs (AMD EPYC).", "r²SCAN+rVV10+SOC single point with band energies (3 atoms, 72 k-points, with a search for the band edges over many further k-points, cell with vacuum): 7 s on 16 vCPUs (AMD EPYC).", "Together these used 24 vCPU-minutes."]}}